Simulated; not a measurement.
{"formula": "CaTcCl6", "space_group": "C2/m", "property": "orbital make-up of the electronic states", "method": {"name": "r²SCAN+rVV10, with Löwdin's projections of the states", "program": "our DFT code", "known_error": "In our tests on 61 crystals, our DFT code and VASP agreed within 0.05 eV on a centre and 1 point on a share nine times in ten, but another choice of orbitals often changes a share by 10 to 60% of itself, and typically moves a centre by 0.1 eV, or by 0.3 for an early metal's d and 0.7 for a metal's p."}, "notes": ["Our DFT code projects the states on free atoms' orbitals, made orthogonal by Löwdin's method, and our own script averages over energy, so counts and shares are approximate.", "A shell's centre is the mean energy of the middle 80% of its filled states, over all its element's atoms, and its marks are the means around their 10% and 90% points. Its count includes its share of the bonds, so a formally empty shell has one too.", "Energies are from the valence-band top, and states are counted down to −12 eV, or −17 for Cl 3p. A shell may have gaps between its marks, so its centre is a mean and needn't be a level. Weight in a distant band can pull a mark far out, and the centre too.", "The shares of the highest filled and the lowest empty state are means over any states that are degenerate with them. Those within 0.3 eV can differ, since a flatter band nearby can outweigh that state.", "The rest of the states lies in shells that aren't named, such as most elements' outer s, or in no orbital, as between the atoms. Most metals' empty p shells aren't projected on, so their neighbours' counts and shares take in part of that weight.", "The empty d shell of Ca is projected on for the shares, and not for the counts.", "The d shell of Ca is wide enough to take in part of the neighbours' states, so its weight in the filled states can be too high.", "The remaining notes are on the crystal's structure and ground state.", "Without a U, the gap in r²SCAN+rVV10 of a compound with moments on an open d shell can be several times too narrow.", "r²SCAN+rVV10 can choose the wrong magnetic order, or give one to a crystal that really has none."], "structure": {"cell": {"a": 7.801, "b": 9.757, "c": 6.778, "beta": 113.49}, "sites": [["Ca", "2a", 0, 0, 0], ["Tc", "2c", 0, 0, 0.5], ["Cl", "4i", 0.266, 0, 0.4169], ["Cl", "8j", 0.1326, 0.1695, 0.7678]], "relaxed_in": "r²SCAN+rVV10", "starting_structure": "a calculated one from the Alexandria database"}, "values": {"filled_shells": {"Tc 4d": {"electrons_per_atom": 5.1, "centre_eV": -2.74, "lower_mark_eV": -4.2, "upper_mark_eV": -0.1}, "Cl 3p": {"electrons_per_atom": 5.5, "centre_eV": -1.99, "lower_mark_eV": -3.9, "upper_mark_eV": -0.6}}, "shares_within_0.3_eV_of_the_valence_band_top_percent": {"Cl 3p": 51, "Tc 4d": 46, "Ca 3d": 1, "the rest": 1}, "shares_within_0.3_eV_of_the_conduction_band_bottom_percent": {"Tc 4d": 76, "Cl 3p": 20, "Ca 3d": 2, "the rest": 3}, "shares_of_the_highest_filled_state_percent": {"Cl 3p": 53, "Tc 4d": 45, "Ca 3d": 1, "the rest": 1}, "shares_of_the_lowest_empty_state_percent": {"Tc 4d": 75, "Cl 3p": 18, "Ca 3d": 3, "the rest": 4}}, "ground_state": {"method": "r²SCAN+rVV10", "program": "our DFT code", "energy_above_hull_meV_per_atom": 53, "magnetic_order": "antiferromagnetic"}, "run_times": {"this_property": ["Our DFT code, r²SCAN+rVV10 single point with density of states, 2 runs (16 atoms, 4×4×4 k-mesh, 8×8×8 k-mesh for the density of states, spin-polarised): 30 s to 1.7 min each on 16 vCPUs.", "Of these, the runs added for the analysis of the shells (methods run: r²SCAN+rVV10) used 27 vCPU-minutes.", "Of these, the runs added for the analysis of the band edges (methods run: r²SCAN+rVV10) used 8.0 vCPU-minutes.", "A calculation may also rest on runs that weren't added for it."]}}